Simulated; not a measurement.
{"formula": "InN", "space_group": "P6_3mc", "property": "a dopant's or impurity's charge states, levels and formation energy", "of": {"defect": "Sc on In's site"}, "series": ["Guests on In's site in InN (P6_3mc)", "Sc on In's site in different crystals"], "results": {"r²SCAN": {"method": {"name": "r²SCAN supercell at one k-point, searched from several starting structures in PBEsol, corrected for its size, and set against HSE06's band edges, with the energies of the states that are stable or nearly so from a larger supercell of 140 atoms at four k-points", "program": "VASP 6.6.1 for the supercells and the alignment of the band edges, and our DFT code for the host's permittivities, gap in HSE06 and competing phases, with our own scripts for the search, the relaxations and the size correction", "known_error": "As it's run here, against 16 measured levels of s and p elements on a site (12 in Si or Ge), this method was 0.09 eV off on average, or 7% of the gap (34% at worst), where guessing mid-gap is 31% off. That passed our mark. It gave no value for 2 more. For impurities of all sorts it missed our pass mark in Ge, since it lacked over a fifth of the levels and it often mistook the change from one guest to another: 29 levels were 24% of the gap off on average, and mostly too high. The tests of the method as it's run here weren't blind: the calculation, and our rules for which values count, were refined after results on those cases had been seen, though nothing was fitted to them. Formation energies were checked only for 8 interstitial 3d metals in Si, and were 0.43 eV (16%) from measured ones on average, and mostly too low.", "formation_energies": "They are VASP's, all lowered by 0.03 eV, which is our DFT code's difference from it on single points at a charge of 0, each with its own elements. That is because VASP's PAW files here are lighter."}, "values": {"host_band_gap_in_HSE06_eV": 0.68, "stable_charges": [0], "transition_levels": [], "formation_energy_with_fermi_level_at_valence_band_top_eV": {"0": 0.66}, "formation_energy_with_fermi_level_in_mid_gap_eV": 0.66, "growth_for_these_energies": {"chemical_potentials_from_elements_at_0_K_eV": {"Sc": -4.17, "In": 0.0}, "in_equilibrium_with": ["elemental In", "solid ScN from the Materials Project"]}}, "bader_charges": {"method": "Bader's partition of r²SCAN's density in our DFT code, on VASP's structures and spins, in units of e. They are usually much smaller than formal charges.", "by_the_cell's_charge": {"0": {"guest": 1.92, "atom_that_it_replaces": 1.55, "nearest_neighbours": [{"element": "N", "count": 4, "mean_charge": -1.63, "in_the_perfect_crystal": -1.55}]}}}, "second_code": {"method": "Our DFT code repeated the stable states in r²SCAN as single points on VASP's structures and spins, with its own PAW files and its own energies of the elements. It then searched each for a lower electronic state, with the spin free and the atoms held. The structures, the band edges, any change in a larger supercell and any hydrogen-like estimate are taken from the first calculation, so those aren't checked.", "formation_energy_from_the_elements_in_mid_gap": {"VASP_eV": -3.48, "dft_eV": -3.5, "difference_as_percent": -0.7}, "search_by_charge": {"0": "It found no state more than 0.05 eV lower."}}}, "HSE06": {"method": {"name": "HSE06 supercell at one k-point, with the atoms relaxed from where r²SCAN left them after a search in PBEsol, and corrected for its size, with r²SCAN's changes of energy in a larger supercell of 140 atoms at four k-points", "program": "Our DFT code, after the semilocal runs in VASP 6.6.1, with our own scripts for the search, the relaxations and the size correction", "known_error": "As it's run here, against 18 measured levels of s and p elements on a site (13 in Si or Ge), this method was 0.08 eV off on average, or 9% of the gap (36% at worst), and mostly too high, where guessing mid-gap is 32% off. That passed our mark. For impurities of all sorts it missed our pass mark in Ge, since it lacked over a fifth of the levels and it often mistook the change from one guest to another: 30 levels were 24% of the gap off on average, and mostly too high. The tests of the method as it's run here weren't blind: the calculation, and our rules for which values count, were refined after results on those cases had been seen, though nothing was fitted to them."}, "values": {"host_band_gap_eV": 0.68, "stable_charges": [0], "transition_levels": []}}, "DD-RSH-CAM": {"method": {"name": "DD-RSH-CAM supercell at one k-point, with the atoms relaxed from where r²SCAN left them after a search in PBEsol, and corrected for its size, with r²SCAN's changes of energy in a larger supercell of 140 atoms at four k-points", "program": "Our DFT code, after the semilocal runs in VASP 6.6.1, with our own scripts for the search, the relaxations and the size correction", "known_error": "As it's run here, against 16 measured levels of s and p elements on a site (13 in Si or Ge), this method was 0.10 eV off on average, or 10% of the gap (42% at worst), and mostly too high, where guessing mid-gap is 31% off. That passed our mark. It gave no value for 2 more. For impurities of all sorts it missed our pass mark in Ge, since it lacked over a fifth of the levels and it often mistook the change from one guest to another: 30 levels were 23% of the gap off on average, and mostly too high. The tests of the method as it's run here weren't blind: the calculation, and our rules for which values count, were refined after results on those cases had been seen, though nothing was fitted to them."}, "values": {"host_band_gap_eV": 0.68, "stable_charges": [0], "transition_levels": []}}}, "agreement": "The functionals r²SCAN, HSE06 and DD-RSH-CAM agree that this defect stays neutral, with no donor or acceptor level. These results aren't independent: the hybrids start from r²SCAN's structures and spins, or from each other's, and try no other charge, and r²SCAN takes HSE06's band edges.", "formation_energy_from_the_elements_in_mid_gap": {"about": "The guest comes from its element at 0 K, and any atom that it replaces returns to its own, so no compound limits their chemical potentials. The Fermi level is in the middle of HSE06's gap, and each method has its own lowest charge there. The elements have r²SCAN's structures and magnetic orders in each method, but for weak moments and moves worth under 0.05 eV, and any change that r²SCAN found in a larger supercell is added in each. Unless it's noted otherwise, the r²SCAN and rev-vdW-DF2 values are VASP's, shifted by our DFT code's difference from it on single points in r²SCAN. The HSE06 value comes from the same code and supercells as its levels, with no dispersion forces. The rev-vdW-DF2 value comes from single points in VASP on r²SCAN's structures and spins, at each charge within 0.5 eV of the lowest in r²SCAN. HSE06's and rev-vdW-DF2's formation energies haven't been checked against measurements. HSE06's value rests on elemental Sc, and a hybrid is poorly suited to a metal with partly filled d bands.", "r²SCAN": {"program": "VASP, shifted towards our DFT code", "charge": 0, "energy_eV": -3.5}, "HSE06": {"program": "our DFT code", "charge": 0, "energy_eV": -3.68, "by_charge_with_fermi_level_at_valence_band_top_eV": {"0": -3.68}}, "rev-vdW-DF2": {"program": "VASP, shifted towards our DFT code", "charge": 0, "energy_eV": -3.54}, "agreement": {"on_the_sign": "they agree", "spread_eV": 0.18, "spread_as_percent_of_the_mean_size": 5}}, "explaining_quantities": {"about": "These are for the first supercell, and the charges that came out stable, except those whose energy is only an estimate. Each functional relaxes from the last one's structure, and stops once it's predicted to gain under 8 meV more (16 in r²SCAN, after its first step), so distances may be a few hundredths of an Å off its own minimum, or still the last one's. One k-point can split bonds that should be equal, by as much as 6% for a soft centre in a narrow gap, and so a splitting of that size doesn't show a real distortion. A guest's move off its site may be false too. Orbitals are Kohn–Sham ones at the supercell's one k-point, which misses the band edges, and count from that functional's own valence-band top with no correction for the cell's charge, so they aren't transition levels. The nearest atoms needn't all be bonded.", "host_band_edges_on_r²SCAN's_structure_with_the_mean_potentials_aligned": {"r²SCAN": {"valence_band_top_eV": 0.0, "conduction_band_bottom_eV": 0.08}, "HSE06": {"valence_band_top_eV": -0.49, "conduction_band_bottom_eV": 0.19}}, "host_static_permittivity_in_HSE06_principal_values": [12.0, 12.0, 13.5], "r²SCAN": {"moments_and_shares": "within VASP's atomic spheres", "nearest_atoms_of_the_replaced_atom_Å": {"N": [2.16, 2.16, 2.16, 2.17]}, "by_charge": {"0": {"nearest_atoms_Å": {"N": [2.11, 2.11, 2.11, 2.11]}, "guest_off_its_site_Å": 0.02, "largest_move_of_a_host_atom_Å": 0.08, "the_cell's_moment_μB": 0, "highest_filled_orbital": {"eV": -0.15, "percent_on_the_guest": 1}, "lowest_empty_orbital": {"eV": 1.38, "percent_on_the_guest": 1}}}}, "HSE06": {"moments_and_shares": "Hirshfeld's and Voronoi's, in our DFT code", "nearest_atoms_of_the_replaced_atom_Å": {"N": [2.16, 2.16, 2.16, 2.17]}, "by_charge": {"0": {"no_atom_moved_in_this_functional": true, "nearest_atoms_Å": {"N": [2.11, 2.11, 2.11, 2.11]}, "guest_off_its_site_Å": 0.02, "largest_move_of_a_host_atom_Å": 0.08, "the_cell's_moment_μB": 0, "highest_filled_orbital": {"eV": -0.2, "percent_on_the_guest": 0}, "lowest_empty_orbital": {"eV": 2.0, "percent_on_the_guest": 1}}}}, "DD-RSH-CAM": {"moments_and_shares": "Hirshfeld's and Voronoi's, in our DFT code", "nearest_atoms_of_the_replaced_atom_Å": {"N": [2.16, 2.16, 2.16, 2.17]}, "by_charge": {"0": {"no_atom_moved_in_this_functional": true, "nearest_atoms_Å": {"N": [2.11, 2.11, 2.11, 2.11]}, "guest_off_its_site_Å": 0.02, "largest_move_of_a_host_atom_Å": 0.08, "the_cell's_moment_μB": 0, "highest_filled_orbital": {"eV": -0.22, "percent_on_the_guest": 0}, "lowest_empty_orbital": {"eV": 2.17, "percent_on_the_guest": 1}}}}}, "structure": {"host": {"relaxed_in": "r²SCAN", "relaxed_by": "our DFT code", "cell": {"a": 3.547, "c": 5.722}, "sites": [["In", "2b", "1/3", "2/3", 0], ["N", "2b", "1/3", "2/3", 0.3794]], "starting_structure": "a measured one from the Crystallography Open Database"}, "defect_in_r²SCAN": {"supercell_vectors_Å": [[10.642, 0.0, 0.0], [5.321, 9.217, 0.0], [0.0, 0.0, 11.444]], "the_16_nearest_atoms_from_the_guest_by_charge_Å": {"0": [["N", 0.0, 0.0, 2.11], ["N", -1.74, -1.0, -0.65], ["N", 1.75, -0.99, -0.65], ["N", 0.01, 2.01, -0.66], ["In", 0.0, 2.04, -2.83], ["In", 1.77, -1.02, -2.83], ["In", -1.78, -1.03, -2.83], ["In", 1.76, -1.02, 2.86], ["In", 0.0, 2.03, 2.86], ["In", -1.77, -1.02, 2.86], ["N", 0.0, 0.0, -3.53], ["In", -1.77, -3.06, 0.01], ["In", -3.54, 0.0, 0.02], ["In", 1.78, -3.06, 0.01], ["In", -1.76, 3.08, 0.01], ["In", 3.55, 0.01, 0.02]]}}}, "notes": {"on all the methods": ["Charges from +2 to −2 were calculated, in a supercell of 72 atoms whose images lie 10.6 Å apart. There, at one mean-value k-point, away from Γ, VASP relaxed 25 defect structures with PBEsol, and then, with r²SCAN, the best at each charge that the defect held. A relaxation stops, often at its first step in the second functional, once it is predicted to gain under 4 meV more in the first or 8 meV in the second (16 after its first step), and that gain is counted. One that runs out of steps may have up to 50 meV left. The size correction (after Kumagai and Oba) uses a static permittivity of 12.0 to 13.5 by axis, from our DFT code's perturbation theory with HSE06. That permittivity may not be converged. Of the structures in PBEsol, 4 began from random distortions, at a charge of 0. Where PBEsol left other forms near the best there, the lowest few were relaxed in r²SCAN too. That stage found no clearly lower state that is counted.", "At a charge of 0, it has 4 N at 2.11 Å, where In had 4 N at 2.16 Å.", "An electron that might trap itself beside it wasn't sought.", "Only the nearest neighbours are listed, so longer bonds may be left out.", "Every value leaves out spin–orbit coupling.", "The host was relaxed with its symmetry kept. On a coarser k-mesh that both codes took, VASP's gap with the supercell's PAW files differs from our DFT code's in HSE06 by −0.010 eV (−1.4%), and in DD-RSH-CAM by +0.002 eV (+0.3%).", "DD-RSH-CAM's share of exact exchange comes from the electronic permittivity in HSE06, since r²SCAN nearly closes the gap, and wasn't made self-consistent. Fitted to the screening in the random-phase approximation on r²SCAN's bands, its inverse range is 1.35 Å⁻¹.", "The search can still miss a lower structure. In 91 settled defects of a random sample, twelve further random starting structures at each charge that they held lowered the least energy at some Fermi level by over 0.1 eV in 11, in r²SCAN's first supercell. The median of those falls was 0.4 eV (17% of the gap), and the largest 1.9 eV. Counting unstable charges too, 27 of 424 states fell by over 0.1 eV. This record's values include no such further random structures.", "To scale any error here, 0.1 eV is 15% of this crystal's gap in HSE06. The tests and other runs of ours that the methods' notes cite mostly used earlier builds of the programs."], "on r²SCAN": ["Aligned by the mean electrostatic potential, HSE06's valence-band top lies 0.49 eV below r²SCAN's, and its conduction-band bottom 0.11 eV above r²SCAN's, whose gap is 0.08 eV with the supercell's settings. Unless it is said below, a deep level stays put while those edges move, so its depth changes by that edge's shift.", "With r²SCAN, VASP also relaxed the states that are stable or nearly so in a larger supercell, of 140 atoms whose images lie 13.6 Å apart, and corrected them likewise. That changed their energies by +0.03 eV at 0. In that cell they and the perfect crystal were last relaxed with four k-points in place of one, which by itself changed their energies by up to 0.01 eV. The results include those changes, while the structures are the first cell's. Any other charge takes the change of the nearest one that was repeated. Counting from the valence-band top, the first cell alone gave no level in the gap.", "The defect is neutral at every Fermi level, with no level in the gap.", "By these energies the crystal can't form from N₂ at 1000 K and 1 bar (−1.03 eV for N), so the growth that needs the least of that gas is taken, whether or not it is the best.", "Where Sc has a partly filled d or f shell, its levels are less sure, since r²SCAN misplaces such a shell.", "With the Fermi level at the valence-band top, the formation energy is 2.86 eV at a charge of +2. By these runs that charge is never stable, and in a larger cell the defect may not keep it.", "The chemical potentials rest on energies at 0 K in r²SCAN, by our DFT code, of the elements, the host and any competing phases, each relaxed within its symmetry and searched for lower magnetic states in small cells. Those phases were picked from lists of known and predicted crystals by earlier calculations and learned potentials' estimates, so one may have been missed. Unmeasured cells that seem to be only the host with a little of the guest weren't counted."], "on HSE06": ["Our DFT code then relaxed the perfect cell and three of the defect's structures in HSE06, on the same lattice. The perfect cell's atoms hardly moved. The valence-band top and the gap of 0.68 eV are HSE06's by our DFT code for the crystal's own cell, whose atoms were relaxed likewise, but on a k-mesh and with its symmetry kept. That hardly changed the gap.", "At each structure's end our DFT code searched for a lower electronic state, with the net spin free. The atoms were held in that search, so it can miss a state that is lower only once they have moved. For the states that count it found none more than 0.03 eV lower.", "With r²SCAN, VASP also relaxed the states that are stable or nearly so in a larger supercell, of 140 atoms whose images lie 13.6 Å apart, and corrected them likewise. That changed their energies by +0.03 eV at 0. In that cell they and the perfect crystal were last relaxed with four k-points in place of one, which by itself changed their energies by up to 0.01 eV. HSE06 wasn't run in that cell, and its energies at those charges are given the same changes. Any other charge takes the change of the nearest one that was repeated.", "The defect is neutral at every Fermi level, with no level found in the gap. No positive state was found to be stable in the gap. No negative state was found to be stable in the gap.", "Counting from the valence-band top, the study from r²SCAN's energies, in the same gap, has no level in the gap.", "The defect's own relaxation in HSE06 gained 0.06 eV at +2, 0.06 eV at +1 and 0.00 eV at 0.", "Where Sc has a partly filled d or f shell, its levels are less sure, since its starting structures and spins come from semilocal functionals, and a hybrid too can misplace such a shell."], "on DD-RSH-CAM": ["Our DFT code then relaxed the perfect cell and three of the defect's structures in DD-RSH-CAM, on the same lattice. The perfect cell's atoms hardly moved. The valence-band top and the gap of 0.68 eV are DD-RSH-CAM's by our DFT code for the crystal's own cell, whose atoms were relaxed likewise, but on a k-mesh and with its symmetry kept. That hardly changed the gap. DD-RSH-CAM's share of exact exchange falls from 100% at short range to 14% at long range, which is the inverse of the crystal's electronic permittivity, and is half way between at 0.4 Å.", "At each structure's end our DFT code searched for a lower electronic state, with the net spin free. The atoms were held in that search, so it can miss a state that is lower only once they have moved. For the states that count it found none more than 0.03 eV lower.", "With r²SCAN, VASP also relaxed the states that are stable or nearly so in a larger supercell, of 140 atoms whose images lie 13.6 Å apart, and corrected them likewise. That changed their energies by +0.03 eV at 0. In that cell they and the perfect crystal were last relaxed with four k-points in place of one, which by itself changed their energies by up to 0.01 eV. DD-RSH-CAM wasn't run in that cell, and its energies at those charges are given the same changes. Any other charge takes the change of the nearest one that was repeated.", "The defect is neutral at every Fermi level, with no level found in the gap. No positive state was found to be stable in the gap. No negative state was found to be stable in the gap.", "Counting from the valence-band top, the study from r²SCAN's energies, in HSE06's gap of 0.7 eV, has no level in the gap.", "The defect's own relaxation in DD-RSH-CAM gained 0.07 eV at +2, 0.04 eV at +1 and 0.00 eV at 0.", "Where Sc has a partly filled d or f shell, its levels are less sure, since its starting structures and spins come from semilocal functionals, and a hybrid too can misplace such a shell."]}, "run_times": ["HSE06 single point, with a search for lower states, in our DFT code (72 atoms): 283 s on 8 vCPUs (AMD EPYC).", "HSE06 relaxation, with a search for lower states, in our DFT code, 4 runs (72 atoms): 118 to 3,336 s each on 8 vCPUs (AMD EPYC, Intel Xeon).", "HSE06 band edges of the host in our DFT code (4 atoms): 7 s on 16 vCPUs (AMD EPYC).", "HSE06 relaxation of the host's own cell in our DFT code (4 atoms): 11 s on 8 vCPUs (AMD EPYC).", "DD-RSH-CAM single point, with a search for lower states, in our DFT code (72 atoms): 389 s on 8 vCPUs (AMD EPYC).", "DD-RSH-CAM relaxation, with a search for lower states, in our DFT code, 4 runs (72 atoms): 257 to 3,128 s each on 8 vCPUs (AMD EPYC, Intel Xeon).", "DD-RSH-CAM band edges of the host in our DFT code, 2 runs (4 atoms): 10 to 19 s each on 16 vCPUs (AMD EPYC, Intel Xeon).", "DD-RSH-CAM relaxation of the host's own cell in our DFT code (4 atoms): 12 s on 8 vCPUs (AMD EPYC).", "HSE06 single point of a reference in our DFT code, 2 runs (1 to 2 atoms): 24 to 32 s each on 8 vCPUs (AMD EPYC).", "r²SCAN single point, with a search for lower states, in our DFT code, 2 runs (72 atoms): 34 to 39 s each on 8 vCPUs (AMD EPYC).", "r²SCAN single point of a reference in our DFT code, 2 runs (1 to 2 atoms): 5 to 8 s each on 8 vCPUs (AMD EPYC)."]}